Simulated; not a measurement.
{"film": "IrSi", "face": "IrSi(011)", "precursor": "IrCl3", "co_reactants": ["SiH2Cl2"], "about": "A calculated cycle of thermal atomic layer deposition (ALD), in growth on one face of the film itself, so it says nothing of nucleation on another material. Its values are calculated, and use a measurement only where they say so. The precursor and the process may never have been tried, and volatility wasn't calculated. * marks an adsorbed species, (g) a gas and (s) a solid. Formulas show which atoms are joined, and no multiple bonds.", "caveat": "In rev-vdW-DF2's tests of this slab with Cl, CO and an adatom, a finer k-mesh than the energies' moved an energy of adsorption by up to 0.03 eV (1.6%), and more held layers by 0.07 eV (4.1%), where the percentages are of those energies' mean size.", "series": ["Thermal ALD on IrSi(011) with SiH2Cl2, in which the metal's precursor changes", "Thermal ALD on IrSi(011) from IrCl3, in which the co-reactant changes", "Thermal ALD from IrCl3 and SiH2Cl2, in which the film or its face changes"], "conditions": "IrCl3 at 10 Pa for 2 s, then SiH2Cl2 at 100 Pa for 10 s, each followed by 5 s in vacuum. Single IrCl3 units are in equilibrium with larger molecules, which are taken to land as such units with no barrier.", "method": {"slab": "The slab was cut from the crystal at rev-vdW-DF2's lattice (a = 5.556, b = 3.295, c = 6.265 Å), and is 7.4 Å thick, with its lowest 50% of atoms held and Si outermost. In rev-vdW-DF2 it had the lowest surface energy, by only 1 to 3%, of 38 endings of 9 low-index faces that aren't polar, each in its smallest cell, at chemical potentials midway between those of the film's equilibria with its two neighbouring solids.", "dft": "Plane-wave PAW DFT in our DFT code. Each adsorbed fragment and each step was calculated alone on a slab about 11 to 14 Å wide. Learned potentials proposed poses and paths, and rev-vdW-DF2 gave the structures and the adsorbates' harmonic vibrations. r²SCAN+rVV10, optB88-vdW and RPBE are single points on those. optB88-vdW is close kin to rev-vdW-DF2, so their agreement shows little. RPBE has no dispersion, and can leave a molecule unbound on those structures, which acts as a false barrier to its landing, so its kinetics means little for bulky precursors.", "network": "The steps were listed by rule: the loss of each ligand, the scissions of small fragments, chosen transfers of H and of ligands, and the ways to volatile products. A step outside that list may be faster. A metal complex or silane that any of our cycles doses is taken only in the pose in which it lands, even where a step makes it on the face. Some have a form that is lower by 0.2 to about 2 eV, so such a step can be far too slow.", "rates": "Harmonic transition-state theory, on the adsorbates' own modes less a saddle's lowest, with those under 50 cm⁻¹ raised to that, and ideal gases with their full entropy. There's no tunnelling, and equivalent paths count once. Diffusion and a molecule's landing in its adsorbed state are assumed to have no barrier. An atom joins or leaves a solid, with no barrier, as a bare adatom. On a flat face a lone one usually lies well above the solid, so the last ligand may leave more easily at a real step or island. A metal atom can also do so with one of the face's O, as at a kink, and in a further run with one halogen. Either can give etching, which may or may not be real. Where DFT's layers of a compound film's own elements, or of Al or Zn, gather into islands, atoms also pass straight between those and the solids, which can speed etching as well as growth, though a step's values are a lone adatom's. Other atoms first have to leave theirs.", "simulation": "Our own mean-field rate equations, with 15 sites a nm² and nothing fitted to measurements, ran from the clean face for up to 100 cycles. Residues can go on building up for thousands, so even a growth that isn't marked as still changing may later fall, or stop. By-products never return, one with a metal, Si or B but no C or H leaves no faster than its vapour pressure in that functional allows (where it isn't also a reactant, and the calculated solids and 100 Pa of O2 can make it up; RPBE's is often many powers of ten above the others', and can give false etching), and the face keeps its structure. In a cycle, residues stay on top and block the face, and a solid that their chemical potentials favour is only noted. The precursor was also run by itself, on the steps that all its cycles on this face share, and once more with its metal's carbides, nitrides, oxides and phosphides free to grow and one atomic layer of the film within reach. Any carbon of its own can also become graphite, with no barrier, in a third such run, and in no other. In those three its own O, and its N except on a nitride, are crowded as its other fragments are. No other solid has a surface of its own, so the model can miss the growth of an oxide that ends a real window. The cycles ended sooner only where they repeated exactly, or were very slow to integrate. Any others are marked as still changing if their deposit varied by over 5% plus 0.005 atoms a nm² in the last 30, unless they swing. A swing's mean can depend on the time steps. The metal and each calculated compound of the film's two elements can grow, with no barrier to nucleation or to mixing, though a bare metal atom reaches a compound only through its pure solid, and one atomic layer of the earlier film can react in each cycle, or in the whole of a reactant's run by itself. Many windows rest on that depth. Si or B that nothing takes up stays adsorbed, so its dose limits itself by assumption. Bare foreign adatoms that are under 1e-20 a site name no solid, unless the face also holds islands of them, or bare carbon chains.", "crowding": "A fragment's binding weakens as in DFT's layers of it, or of one with the same two or more atoms other than H, and steeply beyond the densest, which a small cell can make too sharp for a large ligand. Any other, and NH3, is raised by the layer's spreading pressure times its van der Waals footprint, and if it's volatile by at most its binding. Any attraction in DFT's layers is left out, unless single atoms gather into islands. A gas with a calculated vapour pressure counts as volatile above 1e-4 Pa, a sharp switch that can itself start or stop the growth. Only this cycle's own layers lend their curves, so another cycle on this face may crowd the same fragment differently. A molecule that may lie on top of the layer takes almost no room, so one that evaporates slowly can pile up past a layer. A metal complex's saddle is raised as its reactants are, and any other by the mean of its two sides. There are no hydrogen bonds between unlike species, so NH3 and H2O are hindered too much. In 5678 of our rev-vdW-DF2 calculations of a fragment or a saddle in a layer of another, made after this rule was chosen, the mean rise was 0.52 eV, and 0.80 eV by this rule, whose mean error was 0.50 eV (77% of the rises' mean size). 40% of those layers were of O, CO, Cl or F, and 75% on pure metals. A full layer can jam, since a step's products need their whole size in it, which can give a false lack of growth. Growth can be very sensitive to those sizes: making one residue 7% smaller cut one cycle's a hundredfold, and giving fragments that differ only in H their own sizes, in place of one, moved some onsets by over 200 K, in several functionals alike. The model also assumes that H crowds only H, that bare metal atoms crowd only each other, that a co-reactant's own O, N, halogen, Si, B, Al or Zn species crowd only each other (but for O beside a halide or oxide precursor), and that all the rest crowd each other. In DFT's layers those groups do crowd each other. The assumption stands in for a real layer's defects and for reactions on top of it, so the groups' amounts can add up to more than a real face holds. One further run has a single group."}, "checks_against_measurements": ["This model missed our pass mark against published processes (70% of each outcome right, and temperatures within 50 K, better than guessing their median and 75% in order). So did an earlier version, whose cases guided its changes. It ran at its own doses, on flat faces, and is fitted to no case, but wasn't built blind to any. Growth counted, self-limited or not, at any temperature that the paper tried, unless one foreign solid stayed favoured. The figures are rev-vdW-DF2's. Its new cases are too few for a pass. Of 6 processes that grew the metal, it grew it in 3, but all of those are just old cases with one more dose. In 6 that grew an oxide or a nitride, it grew no metal, but nothing else either. For 7 precursors, its temperatures of decomposition were a mean 219 K from the published ones (42% of the absolute temperature; +162 K with its sign), or 120 K (23%; +40 K) if their carbon can become graphite, against 85 K for guessing their median. Many of the published ones are only upper bounds, and one is disputed. On the old cases, which are no test of the changes, it grew the metal in 19 of the 24 that did (RPBE in 4, and rev-vdW-DF2 in 2 if every adsorbate crowds every other), and wrongly in 3 of the 11 that didn't. It was off by 78 K (16%; +58 K) in 18 lowest reported temperatures of growth, against 47 K for guessing, and by 267 K (50%; +255 K) in 8 of decomposition, or 126 K (24%; +37 K) with graphite, against 86 K. Temperatures outside 50 to 650 °C count as those ends, and without graphite 9 of the 15 precursors didn't decompose below 650 °C. Most of the processes that grew the metal burn the ligands of Ru, Rh or Ir, and none confirms the model's growth from a chloride, or of a silicide or an aluminide.", "Against the tabulated enthalpies of 26 whole reactions of 12 precursors (halides, carbonyls and RuO₄), for each molecule of precursor, the mean absolute error was 1.57 eV (47% of the mean size) in rev-vdW-DF2, 1.59 (47%) in r²SCAN+rVV10, 1.94 (57%) in optB88-vdW and 1.76 (52%) in RPBE. Every one was too far uphill in every method, so the methods' spread doesn't show this error. VASP repeated three of them in all but RPBE, and was a further 0.05 to 0.36 eV uphill (2% to 13% of the error). In rev-vdW-DF2, 93 differences between them of over 0.3 eV (5.1 on average) were 15% off, and 95% had the right sign. So rev-vdW-DF2 missed our pass mark (0.5 eV and 15%). For 3 that burn two precursors' ligands, the mean absolute error was 5.53 eV (8.9% of the mean size) in rev-vdW-DF2, 4.46 (7.1%) in r²SCAN+rVV10, 5.67 (9.1%) in optB88-vdW and 4.88 (7.8%) in RPBE. So rev-vdW-DF2 missed our pass mark (the same).", "Against 15 barriers of small molecules on Ru, Rh, Ir and NiAl, derived from measurements (three are those of functionals that match molecular beams, one of them RPBE), the mean absolute error was 0.41 eV (46% of the mean size) in rev-vdW-DF2, 0.50 (55%) in r²SCAN+rVV10, 0.35 (39%) in optB88-vdW and 0.16 (18%) in RPBE. On average rev-vdW-DF2 put the 7 from the gas 0.56 eV (77%) too low, the 5 splittings on the surface 0.29 eV (31%) too low and the 3 recombinations 0.28 eV (22%) too high. In rev-vdW-DF2, 29 differences between them of over 0.2 eV (0.87 on average) were 58% off, and 86% had the right sign. So rev-vdW-DF2 missed our pass mark (0.2 eV and 25%, with differences under 50% off and 85% right in sign). RPBE met it. Trends between faces are barely tested. No measured case had a halogen, a precursor or a large ligand, or was on Mo or a silicide.", "Against 9 binding energies of H, O and small molecules on Ru, Rh and Ir, derived from measurements, the mean absolute error was 0.33 eV (29% of the mean size) in rev-vdW-DF2, 0.49 (43%) in r²SCAN+rVV10, 0.33 (29%) in optB88-vdW and 0.29 (25%) in RPBE. In rev-vdW-DF2, all of them were too strong. RPBE's error is mostly that of NH₃ and two alkanes, which it binds too weakly or not at all. In rev-vdW-DF2, 7 differences between them of over 0.2 eV (0.61 on average) were 25% off, and 100% had the right sign. So rev-vdW-DF2 missed our pass mark (0.2 eV and 25%, with differences under 50% off and 85% right in sign). Trends between faces are barely tested. No measured case had a halogen, a precursor or a large ligand, or was on Mo or a compound."], "this_network": {"fragments": 24, "steps": {"with a saddle": 21, "with no saddle on their lowest proposed path": 7, "with an estimated top": 3, "dropped, since a fragment of theirs falls apart by itself": 1}, "layers": 7}, "how_steps_are_given": "Each functional's list is the reaction energy and the barrier (electronic, in eV), and log10 of the rate constant per second at 200, 300 and 400 °C. All are for the bare face, and count from reactants that lie apart, so crowding changes them. A rate is the constant times each reactant's coverage, and a landing's is for one site at its dose's pressure. The bonds and the prefactor are rev-vdW-DF2's, and the prefactor goes with the electronic barrier at 300 °C. The lists of fastest steps rank only scissions, chosen transfers and desorption, and not additions or most other reverse steps, which may be faster.", "cycle": {"simulation": "rev-vdW-DF2's at 175 °C", "outcome": "unlimited growth, off the film's composition", "its last cycle's balance for each Ir atom, to two figures, without traces but with side reactions, which an endless supply of gas can make huge": "0.5 [IrCl3]2(g) + 0.14 SiH2Cl2(g) → Ir(s) + 0.12 SiCl4(g) + 1.2 Cl2(g) + 0.26 HCl(g)", "doubt": "For its gases to leave at 175 °C, the model's crowding has to weaken their binding: Cl2's by at least 3.0 eV. On a real face they may stay, or react in another way.", "route": "One closed route along that cycle's net flows, for one unit of Ir. Others run beside it, so its net reaction needn't be the balance. On balance this route takes up no SiH2Cl2.", "net": {"reaction": "1/2 [IrCl3]2(g) → Ir(s) + 3/2 Cl2(g)", "electronic energy, and free energy at 200, 300 and 400 °C with each gas at 1 bar, in eV": {"rev-vdW-DF2": [0.67, 0.05, -0.07, -0.19], "r²SCAN+rVV10": [0.87, 0.25, 0.13, 0.01], "optB88-vdW": [0.82, 0.2, 0.08, -0.04], "RPBE": [0.89, 0.27, 0.15, 0.03]}, "agreement": "The functionals disagree on the sign at 300 °C, where they differ by up to 0.22 eV, or 205% of its mean size.", "by_other_methods": {"about": "Enthalpy at 298 K, partly from measurement. The gases and the solid's free atoms are in each method, in Gaussians, with rev-vdW-DF2's vibrations. The atoms condense by their elements' measured enthalpies of sublimation (CRC Handbook, 2000), and a compound forms from its elements in rev-vdW-DF2. It has no spin–orbit coupling, whose lowering of a heavy atom would put deposition further downhill. No rate or simulation uses it. Against the tabulated enthalpies of 12 reductions of gaseous halides and oxides by H₂, the mean absolute error was 0.46 eV (20% of the mean size) in ωB97M-V, 0.55 (23%) in ωB97M(2) and 0.35 (15%) in CCSD(T). So ωB97M-V missed our pass mark (0.5 eV and 15%). On the 26 reactions by which the slabs' methods were checked, the mean absolute error was 0.72 eV (21% of the mean size) in ωB97M-V, 0.85 (25%) in ωB97M(2) and 0.32 (9.4%) in CCSD(T). On the 3 that burn ligands, the mean absolute error was 1.68 eV (2.7% of the mean size) in ωB97M-V, 1.68 (2.7%) in ωB97M(2) and 0.32 (2.1%) in CCSD(T) (on the 1 that gave a value). No scored case had Rh or Ir.", "enthalpy_at_25_°C_eV": {"ωB97M-V": 0.41, "ωB97M(2)": 1.08}}}, "doses": [{"dose": "IrCl3", "sum": "1/2 [IrCl3]2(g) → Ir(s) + 3/2 Cl2(g)", "steps": [{"step": "[IrCl3]2(g) → 2 IrCl3*", "times": "1/2", "rev-vdW-DF2": [-6.7, 0.0, 3.5, 3.5, 3.4], "r²SCAN+rVV10": [-7.36, 0.0, 3.5, 3.5, 3.4], "optB88-vdW": [-6.68, 0.0, 3.5, 3.5, 3.4], "RPBE": [-4.69, 0.0, 3.5, 3.4, 2.8]}, {"step": "IrCl3* → IrCl2* + Cl*", "note": "Its lowest proposed path had no saddle. Any further barrier is the height of a pose on that path over the lowest one. In DFT further bonds parted beyond its top.", "rev-vdW-DF2": [-0.97, 0.0, 13.0, 13.1, 13.1], "r²SCAN+rVV10": [-1.05, 0.0, 13.0, 13.1, 13.1], "optB88-vdW": [-0.88, 0.0, 13.0, 13.1, 13.1], "RPBE": [-1.03, 0.0, 13.0, 13.1, 13.1], "log10_prefactor": 13.1}, {"step": "IrCl2* → IrCl* + Cl*", "rev-vdW-DF2": [-0.54, 0.02, 12.3, 12.4, 12.4], "r²SCAN+rVV10": [-0.59, 0.09, 11.6, 11.7, 11.9], "optB88-vdW": [-0.61, 0.0, 12.9, 12.8, 12.8], "RPBE": [-0.64, 0.0, 12.6, 12.5, 12.5], "bonds_at_the_saddle": "Ir–Cl 2.59 Å", "log10_prefactor": 12.5}, {"step": "IrCl* → Ir* + Cl*", "rev-vdW-DF2": [0.05, 0.32, 8.8, 9.4, 9.8], "r²SCAN+rVV10": [0.04, 0.36, 8.3, 9.0, 9.5], "optB88-vdW": [0.03, 0.34, 8.6, 9.3, 9.7], "RPBE": [-0.02, 0.36, 8.4, 9.1, 9.5], "bonds_at_the_saddle": "Ir–Cl 2.75 Å", "log10_prefactor": 12.2}, {"step": "2 Cl* → Cl2(g)", "times": "3/2", "note": "No minimum was found for Cl2*, whose pieces stand for it.", "rev-vdW-DF2": [4.46, 4.46, -31.6, -23.4, -17.8], "r²SCAN+rVV10": [4.99, 4.99, -37.2, -28.1, -21.7], "optB88-vdW": [4.48, 4.48, -31.8, -23.6, -17.9], "RPBE": [4.0, 4.0, -26.7, -19.4, -14.3], "log10_prefactor": 15.8}, {"step": "Ir* → Ir(s)", "reaction_energy_eV": {"rev-vdW-DF2": -1.2, "r²SCAN+rVV10": -1.33, "optB88-vdW": -1.1, "RPBE": -1.08}}]}]}, "competing_reactions": {"fastest_steps_of_each_reactant_and_ligand": {"IrCl3*": [{"step": "IrCl3* → IrCl2* + Cl*", "values": "as above"}, {"step": "IrCl3* + Si* → IrCl2* + SiCl*", "rev-vdW-DF2": [-0.76, 0.33, 9.3, 9.9, 10.3], "r²SCAN+rVV10": [-0.81, 0.46, 8.0, 8.8, 9.4], "optB88-vdW": [-0.68, 0.26, 10.0, 10.5, 10.9], "RPBE": [-0.9, 0.1, 11.7, 11.9, 12.1], "bonds_at_the_saddle": "Ir–Cl 2.33 Å, Cl–Si 3.13 Å", "log10_prefactor": 12.8}, {"step": "IrCl3* + SiH3* → IrCl2* + SiH3Cl*", "note": "Its top isn't a converged saddle, but is held where a learned potential's was.", "rev-vdW-DF2": [0.68, 0.68, 7.3, 8.7, 9.7], "r²SCAN+rVV10": [0.91, 0.91, 4.8, 6.7, 8.0], "optB88-vdW": [0.59, 0.59, 8.2, 9.5, 10.4], "RPBE": [0.5, 0.5, 9.3, 10.3, 11.1], "log10_prefactor": 14.7}, {"step": "IrCl3* → IrCl3(g)", "rev-vdW-DF2": [4.75, 4.75, -31.7, -23.1, -17.0], "r²SCAN+rVV10": [4.98, 4.98, -34.2, -25.1, -18.8], "optB88-vdW": [4.71, 4.71, -31.3, -22.7, -16.7], "RPBE": [3.36, 3.36, -16.8, -10.8, -6.6], "log10_prefactor": 18.7}], "SiH2Cl2*": [{"step": "SiH2Cl2* → SiH2Cl* + Cl*", "note": "Its lowest proposed path had no saddle. Any further barrier is the height of a pose on that path over the lowest one. In DFT further bonds parted beyond its top.", "rev-vdW-DF2": [-1.77, 0.02, 13.0, 13.1, 13.1], "r²SCAN+rVV10": [-2.05, 0.03, 12.8, 13.0, 13.1], "optB88-vdW": [-1.59, 0.01, 13.0, 13.1, 13.1], "RPBE": [-1.56, 0.0, 13.0, 13.1, 13.1], "log10_prefactor": 13.3}, {"step": "SiH2Cl2* → SiH2Cl2(g)", "rev-vdW-DF2": [0.44, 0.44, 11.6, 12.3, 12.8], "r²SCAN+rVV10": [0.51, 0.51, 10.9, 11.7, 12.2], "optB88-vdW": [0.49, 0.49, 11.2, 11.9, 12.4], "RPBE": [-0.24, 0.0, 13.0, 13.1, 13.1], "log10_prefactor": 16.2}, {"step": "SiH2Cl2* → SiHCl2* + H*", "rev-vdW-DF2": [-1.63, 0.04, 11.9, 12.0, 12.0], "r²SCAN+rVV10": [-1.97, 0.01, 12.2, 12.2, 12.2], "optB88-vdW": [-1.38, 0.09, 11.3, 11.5, 11.6], "RPBE": [-1.35, 0.13, 10.9, 11.1, 11.3], "bonds_at_the_saddle": "Si–H 1.57 Å", "log10_prefactor": 12.3}]}, "the_precursor_alone": {"about": "One dose and purge of the precursor on the clean face at 400 °C, in rev-vdW-DF2's simulation.", "gases_given_off_less_taken_up_per_nm2": {"Cl2(g)": 6300, "[IrCl3]2(g)": -2000, "IrCl3(g)": -230, "SiCl4(g)": 4.7, "SiCl2(g)": 0.33, "Cl(g)": 0.045}, "left_on_each_nm2": {"Cl*": 9.1, "SiCl3*": 2.5}, "doubt": "For its gases to leave at 400 °C, the model's crowding has to weaken their binding: Cl2's by at least 2.2 eV. On a real face they may stay, or react in another way.", "one_of_its_routes": "[IrCl3]2(g) → 2 Ir(s) + 3 Cl2(g)", "steps": [{"step": "[IrCl3]2(g) → 2 IrCl3*", "values": "as above"}, {"step": "IrCl3* → IrCl2* + Cl*", "times": "2", "values": "as above"}, {"step": "IrCl2* → IrCl* + Cl*", "times": "2", "values": "as above"}, {"step": "IrCl* → Ir* + Cl*", "times": "2", "values": "as above"}, {"step": "2 Cl* → Cl2(g)", "times": "3", "values": "as above"}, {"step": "Ir* → Ir(s)", "times": "2", "values": "as above"}]}, "by_thermodynamics": {"about": "Each reactant's most favourable overall reaction by itself or with the film, whatever its rate, among the calculated solids and this network's gases, by rev-vdW-DF2's free energy at 300 °C.", "IrCl3": {"reaction": "13/4 IrSi(s) + [IrCl3]2(g) → 7/4 Ir3Si(s) + 3/2 SiCl4(g)", "electronic energy, and free energy at 200, 300 and 400 °C with each gas at 1 bar, in eV": {"rev-vdW-DF2": [-6.46, -6.62, -6.64, -6.67], "r²SCAN+rVV10": [-6.82, -6.98, -7.01, -7.03], "optB88-vdW": [-6.25, -6.4, -6.43, -6.46], "RPBE": [-6.01, -6.16, -6.19, -6.21]}, "agreement": "The functionals agree on the sign at 300 °C, where they differ by up to 0.82 eV, or 12% of its mean size."}, "SiH2Cl2": {"reaction": "2 IrSi(s) + SiH2Cl2(g) → 1/2 Ir4Si5(s) + 1/2 SiCl4(g) + H2(g)", "electronic energy, and free energy at 200, 300 and 400 °C with each gas at 1 bar, in eV": {"rev-vdW-DF2": [-0.34, -0.47, -0.5, -0.52], "r²SCAN+rVV10": [-0.38, -0.51, -0.53, -0.55], "optB88-vdW": [-0.29, -0.42, -0.44, -0.46], "RPBE": [-0.22, -0.35, -0.37, -0.39]}, "agreement": "The functionals agree on the sign at 300 °C, where they differ by up to 0.16 eV, or 35% of its mean size."}}, "decomposition_in_the_gas": {"method": "Single points in Gaussian bases in our DFT code, on PBE0-D3(BJ) structures, for the single steps that a search with the learned potential OrbMol-v2 found likeliest. Saddles have transition-state theory's rates, and bonds that break without one a ceiling, from rejoining at every collision. The rates are for 10 Pa of the vapour in 100 Pa of N2, and are forward ones alone, so less is lost where the products rejoin. Surfaces, chains and routes of several steps aren't counted, and can be far faster. Against 5 measured rates of silanes' and aluminium alkyls' eliminations at high pressure, the rates were off by a mean factor of 18.1 in ωB97M-V, 19.8 in PBE0-D3(BJ) and 86.0 in r²SCAN-D4. As free-energy barriers, in ωB97M-V, 8 differences between them of over 0.2 eV (0.68 on average) were 29% off, and 100% had the right sign. So ωB97M-V missed our pass mark (tenfold, with differences under 50% off and 85% right in sign). No transition metal's rate was checked, nor the slowing at low pressure. These rates aren't in the simulation.", "IrCl3": {"fastest_at_400_°C": "IrCl3 → IrCl2 + Cl", "doubts": ["These are the rates of the route through single IrCl3 alone, and neither the vapour's rate nor a ceiling on it: at 300 °C it's mostly oligomers, which may decompose far faster by themselves."], "log10 of the calculated channels' forward rate per second at 200, 300 and 400 °C": {"ωB97M-V": [-15.7, -9.8, -5.7], "PBE0-D3(BJ)": [-18.9, -12.3, -7.8], "r²SCAN-D4": [-21.4, -14.4, -9.6], "ωB97M(2)": [-20.6, -13.8, -9.1], "CCSD(T)": [-15.9, -9.9, -5.8]}, "notes_on_the_results": {"doubts": ["The splitting of Ir2Cl6 isn't counted as decomposition. In ωB97M-V, under 0.1% of the formula units in 10 Pa are single IrCl3 at 100 °C, and 43% at 400 °C. The total lacks their reactions with each other, and the oligomers' own channels."]}}, "SiH2Cl2": {"fastest_at_400_°C": "SiH2Cl2 → SiHCl + HCl", "log10 of the calculated channels' forward rate per second at 200, 300 and 400 °C": {"ωB97M-V": [-18.9, -13.3, -9.4], "PBE0-D3(BJ)": [-17.4, -12.1, -8.4], "r²SCAN-D4": [-18.2, -12.7, -8.9], "ωB97M(2)": [-19.7, -14.0, -10.0], "CCSD(T)": [-19.3, -13.6, -9.7]}}}}, "simulated_growth": {"about": "Simulated every 25 °C. Growth is the metal's atoms a nm² in the last cycle, and counts from 0.15. It's unlimited, as in chemical vapour deposition, if it's over 30 or if a dose of the precursor by itself still deposits over a quarter as much after 200 to 1,900 s of it, on the shared steps, which lack any traps or routes that this cycle's add. That deposit may then still be changing, by tenfold or more. What one reactant deposits otherwise is named at about that share, and etching is a net loss of the metal. Such rates assume an endless supply of gas. Self-limited growth needn't be saturated, since the cycle may clear the residues that stop a reactant by itself. A window is where growth is self-limited, the metal's share of the deposit is within 9 at.% of the film's, the precursor doesn't go on depositing with its residues, and no foreign solid is named. One is named only if it's favoured at the end of every dose (in unlimited growth, of the precursor's), among the elements and the incomplete set of compounds, nearly all binary, that were calculated. The face also has to hold over one atom a nm² of each of its foreign elements, even if only in whole ligands, so a solid may be favoured within a window too. Of several, the one that gains most for each of its atoms is named, though another may be more stable. All four functionals put every checked deposition from a halide, a carbonyl or RuO4 too far uphill, by about half of its enthalpy's mean size, so a lack of growth, or etching, may be false even where they agree.", "doubt": "Any metal from the precursor by itself grows at this compound face's rates, though it would soon cover the face, so such growth may be false. In rev-vdW-DF2, if it is as volatile as IrI3, IrCl3's dose is over 10,000 times its vapour pressure at 50 to 600 °C, so it would probably just condense there. The model doesn't let it, so any growth there may be false. Near or below the simulated amounts of Cl*, DFT's layers rebuild the face or react, so their saturation is unsure, and a real face may go on reacting.", "rev-vdW-DF2": {"outcomes": {"50 to 150 °C": "no growth of IrSi", "175 to 650 °C": "unlimited growth, off the film's composition"}, "°C": [100, 150, 200, 250, 300, 350, 400], "Ir in a cycle": [0, 0.091, 1.7, 20, 160, 920, 4200], "Si in a cycle": [0, 0, 0, 0, 9.4, 110, 420], "Ir from the precursor alone": [0, 0.066, 1.5, 20, 160, 920, 4200], "at_150_°C_where_the_cycles_give_no_growth": {"left_on_each_nm2": {"Cl*": 10, "SiCl3*": 3.2, "SiCl2*": 0.053}, "most_limiting_step": "2 Cl* → Cl2(g), in the dose and purge of IrCl3. Its barrier on the bare face is 4.46 eV. Made ten times faster both ways, it raises the growth a few cycles later from 0.091 to 0.36, the most of 9 tried that pile up no residue. Over the last 20 of 200 more cycles the mean growth is 0.36 with that haste, and 0.091 without."}}, "r²SCAN+rVV10": {"outcomes": {"50 to 175 °C": "no growth of IrSi", "200 to 650 °C": "unlimited growth, off the film's composition"}, "°C": [100, 150, 200, 250, 300, 350, 400], "Ir in a cycle": [0, 0.013, 0.25, 3.7, 35, 240, 1300], "Si in a cycle": [0, 0, 0, 0, 0, 5.8, 59], "Ir from the precursor alone": [0, 0.0057, 0.19, 3.3, 34, 240, 1300], "at_175_°C_where_the_cycles_give_no_growth": {"left_on_each_nm2": {"Cl*": 10, "SiCl3*": 3.3}, "most_limiting_step": "2 Cl* → Cl2(g), in the dose and purge of IrCl3. Its barrier on the bare face is 4.99 eV. Made ten times faster both ways, it raises the growth a few cycles later from 0.056 to 0.18, the most of 10 tried that pile up no residue. Over the last 20 of 200 more cycles the mean growth is 0.18 with that haste, and 0.056 without."}}, "optB88-vdW": {"outcomes": {"50 to 150 °C": "no growth of IrSi", "175 to 650 °C": "unlimited growth, off the film's composition"}, "°C": [100, 150, 200, 250, 300, 350, 400], "Ir in a cycle": [0, 0.037, 0.68, 7.9, 70, 430, 2000], "Si in a cycle": [0, 0, 0, 0, 5.4, 63, 240], "Ir from the precursor alone": [0, 0.023, 0.52, 7.5, 67, 420, 2000], "at_150_°C_where_the_cycles_give_no_growth": {"left_on_each_nm2": {"Cl*": 10, "SiCl3*": 3.3}, "most_limiting_step": "2 Cl* → Cl2(g), in the dose and purge of IrCl3. Its barrier on the bare face is 4.48 eV. Made ten times faster both ways, it raises the growth a few cycles later from 0.037 to 0.12, the most of 13 tried that pile up no residue. Over the last 20 of 200 more cycles the mean growth is 0.12 with that haste, and 0.036 without."}}, "RPBE": {"outcomes": {"50 to 75 °C": "no growth of IrSi", "100 to 650 °C": "unlimited growth, off the film's composition"}, "°C": [100, 150, 200, 250, 300, 350, 400], "Ir in a cycle": [0.39, 12, 170, 1600, 9400, 38000, 84000], "Si in a cycle": [0, 0, 0, 0, 0, 2.4, 7.1], "Ir from the precursor alone": [0.39, 12, 170, 1600, 9400, 38000, 84000], "at_75_°C_where_the_cycles_give_no_growth": {"left_on_each_nm2": {"Cl*": 7.6, "SiCl3*": 3.3}, "most_limiting_step": "2 Cl* → Cl2(g), in the dose and purge of IrCl3. Its barrier on the bare face is 4.00 eV. Made ten times faster both ways, it raises the growth a few cycles later from 0.055 to 0.2, the most of 6 tried that pile up no residue. Over the last 20 of 200 more cycles the mean growth is 0.2 with that haste, and 0.055 without."}}, "rev-vdW-DF2, if every adsorbate crowds every other": {"50 to 150 °C": "no growth of IrSi", "175 to 650 °C": "unlimited growth, off the film's composition"}, "rev-vdW-DF2, if a metal atom can join or leave the film with one halogen, as at a kink": {"50 to 150 °C": "no growth of IrSi", "175 to 650 °C": "unlimited growth, off the film's composition"}}, "one_simulated_cycle": {"about": "Cycle 100 of rev-vdW-DF2's simulation at 175 °C, on each nm². Only the largest amounts are given.", "doses": [{"dose": "IrCl3", "gases_given_off_less_taken_up": {"Cl2(g)": 0.51, "[IrCl3]2(g)": -0.21, "SiCl4(g)": 0.044}, "left_after_its_purge": {"Cl*": 10, "SiCl3*": 3.3}, "change_in_solids": {"Ir(s)": 0.43}}, {"dose": "SiH2Cl2", "gases_given_off_less_taken_up": {"HCl(g)": 0.11, "SiH2Cl2(g)": -0.058, "SiCl4(g)": 0.0083, "SiHCl3(g)": 0.0077}, "left_after_its_purge": {"Cl*": 10, "SiCl3*": 3.1, "SiCl2*": 0.17}, "change_in_solids": {}}]}, "simulated_window_up_to_400_°C": {"rev-vdW-DF2": "none", "r²SCAN+rVV10": "none", "optB88-vdW": "none", "RPBE": "none", "agreement": "No functional has one.", "rev-vdW-DF2, if every adsorbate crowds every other": "none", "rev-vdW-DF2, if a metal atom can join or leave the film with one halogen, as at a kink": "none"}}